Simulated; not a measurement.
{"film": "amorphous In–Ga–Zn oxide (In:Ga:Zn = 4:2:3)", "defect": "none", "method": "Plane-wave PAW DFT in VASP 6.6.1, with the potentials In_d, Ga_d_GW, Zn, O and H, at 450 eV, in a periodic amorphous cell of about 72 metal atoms, made self-consistent at the one k-point (¼, ¼, ¼). Each run begins with a rough one in PBEsol, which in a charged cell gives a BRMIX warning, as it starts from neutral atoms. Every run is a single point at a structure that r²SCAN relaxed in our DFT code, in a cell that a learned potential had quenched. r²SCAN and LAK are meta-GGAs, and HSE06 is a screened hybrid. A shift is a core electron's binding energy, as XPS sees it, less its element's mean in the perfect cell. An initial-state shift has no hole, and is that of the depth of r²SCAN's 1s level, for the metals too. A shift with the hole comes from the cost in total energy of taking an electron from one atom's O 1s, In 3d, Ga 2p or Zn 2p shell and out of the cell, while the valence electrons relax, without spin, and the atoms and the other core electrons are held. That cost less the 1s level's depth is set against its mean over eight O, or two atoms of that metal, drawn at random from the perfect cell, and the difference is added to the initial-state shift. So a cell's drawn atoms of one element have the same mean shift in every method, and the methods' agreement on the metals is partly by construction. The crystals were relaxed in r²SCAN in VASP, and then run likewise. In, Ga and Zn count as bonded to O within 2.65, 2.35 and 2.5 Å, and to H within 2.45, 2.2 and 2.25, and H to O within 1.3.", "film's_making": "The film is modelled by 6 cubic, periodic and stoichiometric cells of 168 atoms, with no surface and no hydrogen of their own. A learned potential cooled each from a melt, at 10 K/ps from 1,900 to 700 K, at no pressure. 2 more of this film's cells were dropped for beginning to crystallise. r²SCAN relaxed the cells to zero pressure, though a cube keeps a shear stress of about 1 GPa, and aged them: it put a vacancy (neutral, and +2) or a proton at each O, or a hydride beside each metal atom, relaxed, undid that and relaxed again, and kept any form that was over 0.04 eV lower with no O–O or metal–metal bond. A wider search can still find lower ones. A sputtered or ALD film isn't made so, and its structure may differ.", "known_errors": "An initial-state shift can have the wrong sign beside a defect: in our first 450 or so defects, r²SCAN's hole added 0.4 to 1.0 eV at a hydroxyl, and took 0.3 to 1.0 eV from a metal with trapped electrons, 0.2 ± 0.1 from a hydride's metal and 0.1 ± 0.2 from an O beside a vacancy. Beside a charged defect that was alone, with no free carriers, the shifts would be roughly 0.2 eV higher for each positive charge and lower for each negative one, which can be 100% of them, and that isn't added. The few drawn atoms leave the zero of the shifts with a hole unsure by about 0.04 eV, or 8% of a shift of 0.5 eV. In five defects' cells, a cutoff of 600 eV or four k-points moved r²SCAN's shifts by at most 0.01 eV, or 2% of their mean size. Between gases, such shifts were within about 5% of those of PySCF with all electrons, though each metal had only two or three gases. No larger cell was tried, and no second code has repeated a film.", "lab_check": "Against hydroxyls' measured O 1s shifts in eight crystalline hydroxides and oxyhydroxides, r²SCAN's were 14% (0.16 eV) off on average, mostly too small, which passes our bar of 25%. LAK's and HSE06's were 12% off. In amorphous InGaZnO₄, ZnGa₂O₄ and ZnAl₂O₄, seven separations of O 1s from a metal's line, less the same in that metal's own oxide, were 92% (0.23 eV) off in r²SCAN, which misses that bar, though the sources themselves scatter by 0.1 to 0.3 eV. The shifts of metal–metal bonds in GaSe and InSe had the right sign and were 33% too small, but are too few for a test. No shift at a vacancy or a hydride was checked.", "series": "XPS shifts: perfect cells of amorphous In–Ga–Zn oxide (In:Ga:Zn = 4:2:3)", "cell": {"name": "cell 2", "atoms": "In32 Ga16 Zn24 O96", "side_Å": 12.93, "film's_density_g/cm³": 6.04}, "atoms": [{"line": "In 3d of atom 12", "neighbours": "O at 2.11, 2.14, 2.21, 2.23, 2.24 and 2.26 Å; nearest metal Zn at 2.93 Å", "initial-state_shift_in_r²SCAN_eV": -0.23, "shift_with_the_hole_eV": {"r²SCAN": -0.21, "LAK": -0.21, "HSE06": -0.21}}, {"line": "In 3d of atom 20", "neighbours": "O at 2.08, 2.09, 2.17, 2.24, 2.37 and 2.40 Å; nearest metal In at 3.01 Å", "initial-state_shift_in_r²SCAN_eV": 0.23, "shift_with_the_hole_eV": {"r²SCAN": 0.2, "LAK": 0.21, "HSE06": 0.21}}, {"line": "Ga 2p of atom 34", "neighbours": "O at 1.81, 1.84, 1.86 and 1.86 Å; nearest metal In at 3.04 Å", "initial-state_shift_in_r²SCAN_eV": 0.02, "shift_with_the_hole_eV": {"r²SCAN": 0.04, "LAK": 0.02, "HSE06": 0.05}}, {"line": "Ga 2p of atom 46", "neighbours": "O at 1.83, 1.89, 1.91, 1.99 and 2.17 Å; nearest metal Zn at 2.86 Å", "initial-state_shift_in_r²SCAN_eV": 0.1, "shift_with_the_hole_eV": {"r²SCAN": 0.07, "LAK": 0.09, "HSE06": 0.07}}, {"line": "Zn 2p of atom 51", "neighbours": "O at 1.87, 1.97, 2.03 and 2.05 Å; nearest metal Zn at 2.76 Å", "initial-state_shift_in_r²SCAN_eV": 0.08, "shift_with_the_hole_eV": {"r²SCAN": 0.08, "LAK": 0.09, "HSE06": 0.08}}, {"line": "Zn 2p of atom 68", "neighbours": "O at 1.88, 2.00, 2.03 and 2.03 Å; nearest metal Zn at 2.74 Å", "initial-state_shift_in_r²SCAN_eV": 0.24, "shift_with_the_hole_eV": {"r²SCAN": 0.24, "LAK": 0.24, "HSE06": 0.25}}, {"line": "O 1s of atom 81", "neighbours_(and_how_many_O_each_metal_has)": "Zn at 1.87 Å (4 O), In at 2.06 Å (5 O), In at 2.08 Å (6 O)", "initial-state_shift_in_r²SCAN_eV": -0.48, "shift_with_the_hole_eV": {"r²SCAN": -0.5, "LAK": -0.51, "HSE06": -0.53}}, {"line": "O 1s of atom 87", "neighbours_(and_how_many_O_each_metal_has)": "Ga at 1.83 Å (4 O), In at 2.11 Å (5 O), In at 2.14 Å (5 O)", "initial-state_shift_in_r²SCAN_eV": -0.37, "shift_with_the_hole_eV": {"r²SCAN": -0.27, "LAK": -0.25, "HSE06": -0.27}}, {"line": "O 1s of atom 90", "neighbours_(and_how_many_O_each_metal_has)": "Ga at 1.83 Å (4 O), Zn at 1.88 Å (4 O), In at 2.02 Å (5 O)", "initial-state_shift_in_r²SCAN_eV": 0.03, "shift_with_the_hole_eV": {"r²SCAN": 0.3, "LAK": 0.3, "HSE06": 0.31}}, {"line": "O 1s of atom 113", "neighbours_(and_how_many_O_each_metal_has)": "In at 2.05 Å (5 O), In at 2.10 Å (5 O), In at 2.11 Å (6 O)", "initial-state_shift_in_r²SCAN_eV": -0.28, "shift_with_the_hole_eV": {"r²SCAN": -0.36, "LAK": -0.36, "HSE06": -0.34}}, {"line": "O 1s of atom 124", "neighbours_(and_how_many_O_each_metal_has)": "Ga at 1.93 Å (5 O), Zn at 2.02 Å (5 O), In at 2.24 Å (6 O), In at 2.26 Å (6 O)", "initial-state_shift_in_r²SCAN_eV": -0.28, "shift_with_the_hole_eV": {"r²SCAN": -0.35, "LAK": -0.35, "HSE06": -0.35}}, {"line": "O 1s of atom 133", "neighbours_(and_how_many_O_each_metal_has)": "Zn at 1.95 Å (4 O), Ga at 1.99 Å (5 O), In at 2.10 Å (5 O)", "initial-state_shift_in_r²SCAN_eV": 0.22, "shift_with_the_hole_eV": {"r²SCAN": 0.11, "LAK": 0.12, "HSE06": 0.13}}, {"line": "O 1s of atom 142", "neighbours_(and_how_many_O_each_metal_has)": "Ga at 1.82 Å (4 O), Zn at 1.95 Å (4 O), In at 2.23 Å (5 O)", "initial-state_shift_in_r²SCAN_eV": -0.07, "shift_with_the_hole_eV": {"r²SCAN": -0.02, "LAK": -0.02, "HSE06": -0.04}}, {"line": "O 1s of atom 149", "neighbours_(and_how_many_O_each_metal_has)": "In at 2.16 Å (5 O), In at 2.17 Å (6 O), In at 2.20 Å (6 O), In at 2.26 Å (6 O)", "initial-state_shift_in_r²SCAN_eV": -0.44, "shift_with_the_hole_eV": {"r²SCAN": -0.58, "LAK": -0.6, "HSE06": -0.57}}], "initial-state_shifts_of_all_its_atoms_in_r²SCAN_eV": {"In": {"atoms": 32, "standard_deviation": 0.27, "least": -0.55, "most": 0.64, "mean_by_neighbours,_where_three_or_more_have_them": {"the 14 with 5 O": 0.15, "the 16 with 6 O": -0.12}}, "Ga": {"atoms": 16, "standard_deviation": 0.25, "least": -0.53, "most": 0.35, "mean_by_neighbours,_where_three_or_more_have_them": {"the 12 with 4 O": -0.01, "the 4 with 5 O": 0.04}}, "Zn": {"atoms": 24, "standard_deviation": 0.29, "least": -0.73, "most": 0.53, "mean_by_neighbours,_where_three_or_more_have_them": {"the 18 with 4 O": 0.03, "the 6 with 5 O": -0.08}}, "O": {"atoms": 96, "standard_deviation": 0.33, "least": -0.6, "most": 0.83, "mean_by_neighbours,_where_three_or_more_have_them": {"the 10 with In2Ga": -0.15, "the 10 with In2GaZn": 0.14, "the 5 with In2Zn": -0.4, "the 13 with In2Zn2": 0.11, "the 4 with In3": -0.37, "the 9 with In3Zn": -0.05, "the 6 with In4": -0.03, "the 6 with InGa2": 0.29, "the 3 with InGa2Zn": 0.36, "the 9 with InGaZn": -0.17, "the 5 with InGaZn2": 0.15}}}, "mean_binding_energy_of_O_1s_less_a_metal_line's,_less_the_same_in_its_crystalline_oxide_eV": {"In 3d, against In₂O₃": {"r²SCAN": 0.09, "LAK": 0.07, "HSE06": 0.07}, "Ga 2p, against β-Ga₂O₃": {"r²SCAN": -0.37, "LAK": -0.35, "HSE06": -0.39}, "Zn 2p, against ZnO": {"r²SCAN": -0.36, "LAK": -0.35, "HSE06": -0.33}}, "mean_seconds_for_one_hole_on_16_vCPUs,_with_the_last_two_starting_from_r²SCAN's_orbitals": {"the start in PBEsol": 232, "r²SCAN": 378, "LAK": 502, "HSE06": 2608}, "run_times": ["r²SCAN ground state, with core levels and field gradients, in VASP (168 atoms): 508 s on 16 vCPUs (Intel Xeon).", "single points with a core hole in r²SCAN, then LAK, then HSE06, in VASP, 14 runs (168 atoms): 2,338 to 5,268 s each on 16 vCPUs (AMD EPYC, Intel Xeon).", "LAK ground state, with core levels and field gradients, in VASP (168 atoms): 656 s on 16 vCPUs (Intel Xeon).", "HSE06 ground state, with core levels and field gradients, in VASP (168 atoms): 2,970 s on 16 vCPUs (AMD EPYC)."]}